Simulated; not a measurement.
{"formula": "ZrRuSi", "space_group": "Pnma", "property": "relaxed structure and formation energy", "method": {"name": "r²SCAN", "program": "dft", "known_error": "On alloys and other crystals with few anions or none in our tests, it missed measured formation enthalpies by 0.05 eV per atom and volumes by 1.5% on average. Its competing phases and elements may have used any of our builds. Put on one zero, their energies agreed within 0.13 meV per atom in nine of ten, but about one magnetic run in fifty ended in another state."}, "notes": ["A learned potential took the relaxation's first steps, and DFT finished it. No distortion of lower symmetry was looked for, except any that an order of spins or orbitals brings, so the crystal may be unstable against one.", "The hull is built from a list of measured and predicted phases of these elements, in the same method. Most of those were relaxed by a learned potential and then loosely by DFT, which in a few left the potential's cell as it was.", "In our tests the cohesive energies of 22 transition metals missed by 0.4 eV per atom on average, and a compound carries its elements' errors in proportion.", "The states at the Fermi level are averaged over about 0.1 eV.", "The formation energy is relative to ω-Zr (lower in r²SCAN than its usual form), hcp Ru and diamond Si."], "structure": {"cell": {"a": 6.511, "b": 4.094, "c": 7.257}, "sites": [["Zr", "4c", -0.0004, 0.25, 0.1937], ["Ru", "4c", 0.1575, 0.25, 0.5632], ["Si", "4c", 0.2876, 0.25, 0.8882]], "relaxed_in": "r²SCAN", "before_relaxation": {"source": "a calculated one from the Open Quantum Materials Database", "space_group": "Pnma", "cell": {"a": 6.525, "b": 4.09, "c": 7.339}, "sites": [["Zr", "4c", 0.0041, 0.25, 0.1914], ["Ru", "4c", 0.1578, 0.25, 0.5641], ["Si", "4c", 0.2858, 0.25, 0.8865]]}}, "values": {"formation_energy_eV_per_atom": -0.984, "energy_above_hull_meV_per_atom": 15, "cohesive_energy_eV_per_atom": 6.54, "band_gap_eV": 0.0, "states_at_fermi_level_per_eV_per_atom": 0.31, "unenhanced_sommerfeld_coefficient_mJ_per_K2_per_mol_of_atoms": 0.73, "density_g_per_cm3": 7.57, "volume_Å3_per_atom": 16.12, "magnetic_order": "none", "dimensions_of_bonding": 3, "is_polar": false, "nearest_neighbours_Å": {"Ru–Si": 2.43, "Zr–Si": 2.84}, "neighbours": {"Zr": "5 Si (2 at 2.84, 2 at 2.85 and 1 at 2.90 Å), 6 Ru at 2.87 to 3.17 Å and 4 Zr (2 at 3.36 and 2 at 3.48 Å) [1 more Si at 3.33 Å]", "Ru": "4 Si (1 at 2.43, 2 at 2.44 and 1 at 2.51 Å), 6 Zr at 2.87 to 3.17 Å and 2 Ru at 3.04 Å", "Si": "4 Ru (1 at 2.43, 2 at 2.44 and 1 at 2.51 Å) and 5 Zr (2 at 2.84, 2 at 2.85 and 1 at 2.90 Å)"}, "shortest_distances_of_other_pairs_Å": {"Si–Si": 3.8}, "lowest_mixture_of_other_formulas": [{"formula": "Zr2RuSi2", "space_group": "C2/m", "share_of_atoms": 0.463, "formation_energy_eV_per_atom": -0.972, "structure_is_from": "Alexandria"}, {"formula": "Zr3Ru5Si2", "space_group": "P4/mbm", "share_of_atoms": 0.37, "formation_energy_eV_per_atom": -0.8, "structure_is_from": "Alexandria"}, {"formula": "Zr2Ru3Si4", "space_group": "C2/c", "share_of_atoms": 0.167, "formation_energy_eV_per_atom": -0.917, "structure_is_from": "the Materials Project"}], "energy_above_that_mixture_meV_per_atom": -85}, "measured": ["Measured on ZrRuSi (Fe2P type, P-62m): band gap 0 eV (a metal, no gap).", "Measured on ZrSiRu (P-62m): volume 15.78 Å³/atom (diffraction)."], "notes_on_the_results": {"notes": ["The crystal lies 15 meV per atom above another structure of this formula, one built by analogy with a form of HfRuSi, in space group Ima2. That structure has a formation energy of −0.999 eV per atom and 15.8 Å³ per atom, and is listed with 18 atoms in its primitive cell. On its own mesh of k-points, that structure's gap is zero in r²SCAN.", "Another structure of this formula, a measured one (COD 1527597) in space group P-62m, lies 5 meV per atom below the crystal, which counts as a tie, and its volume is about 2% smaller.", "The relaxed crystal is itself among the listed phases, one built by analogy with a form of ZrOsSi.", "No lower state came from starting with parallel spins."]}, "run_times": {"relaxation_and_ground_state": ["The learned potential PET-MAD, first guess at the structure, which DFT may not use (12 atoms): 15 s on 4 vCPUs (Intel Xeon).", "r²SCAN single point, 5 runs (12 atoms): from 10 s (168 k-points, light settings) to 25 s (450 k-points) on 4 vCPUs (AMD EPYC), summing to 84 s.", "r²SCAN relaxation (12 atoms, 224 k-points, 6 steps): 11 s on 16 vCPUs (AMD EPYC).", "r²SCAN single point with band energies (12 atoms, 224 k-points, bands at 222 k-points): 12 s on 16 vCPUs (AMD EPYC).", "Together these used 13 vCPU-minutes."]}}